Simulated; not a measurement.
{"series": "ZnO* → Zn* + O*, on the clean faces of conductors", "what_changes": "the face", "about": "These values are gathered from the members' own records, and the series may have further members that aren't given here. A pair of members is compared in the methods that have both. The methods disagree on it if two put it in opposite orders, each by more than any stated margin, and it's otherwise too close to tell if one is within that margin. Signs are counted likewise. A percentage is null where the mean size is within the margin. Agreement between methods doesn't show that they're right.", "quantities": [{"quantity": "the reaction's energy, in eV", "methods_and_checks": ["Plane-wave PAW DFT. rev-vdW-DF2 made the structures and vibrations, from starts that learned potentials proposed, and r²SCAN+rVV10, optB88-vdW and RPBE are single points on those structures. optB88-vdW is close kin to rev-vdW-DF2, so their agreement shows little, and RPBE has no dispersion, so it binds large fragments too weakly. A star marks what is adsorbed. Each fragment is alone in its cell on a clean face, where a film that grows is crowded and rough. Energies are electronic, with no zero-point energy unless they say so. Against 9 binding energies of H, O and small molecules on Ru, Rh and Ir, derived from measurements, the mean absolute error was 0.33 eV (29% of the mean size) in rev-vdW-DF2, 0.49 (43%) in r²SCAN+rVV10, 0.33 (29%) in optB88-vdW and 0.29 (25%) in RPBE. In rev-vdW-DF2, all of them were too strong. RPBE's error is mostly that of NH₃ and two alkanes, which it binds too weakly or not at all. In rev-vdW-DF2, 7 differences between them of over 0.2 eV (0.61 on average) were 25% off, and 100% had the right sign. So rev-vdW-DF2 missed our pass mark (0.2 eV and 25%, with differences under 50% off and 85% right in sign). Trends between faces are barely tested. No measured case had a halogen, a precursor or a large ligand, or was on Mo or a compound. In all 26 whole reactions that were checked against tabulated enthalpies (of metal halides, carbonyls and RuO₄), all four methods put the way from the gaseous precursor to the film too far uphill, by a mean 1.6 to 1.9 eV a molecule (47% to 57% of the mean size). Their spread doesn't show this error, and how it's shared among the steps is unknown."], "members": [{"member": "Mo(110)", "rev-vdW-DF2": -1.43, "r²SCAN+rVV10": -1.48, "optB88-vdW": -1.39, "RPBE": -1.23}, {"member": "W(110)", "rev-vdW-DF2": -1.18, "r²SCAN+rVV10": -1.29, "optB88-vdW": -1.13, "RPBE": -1.03}], "agreement": {"margin": 0.05, "all methods but RPBE": {"on_each_member's_sign": {"agree": 2, "disagree": 0}, "on_each_pair's_order": {"agree": 1, "disagree": 0}}, "all methods": {"on_each_member's_sign": {"agree": 2, "disagree": 0}, "on_each_pair's_order": {"agree": 1, "disagree": 0}}, "r²SCAN+rVV10 against rev-vdW-DF2": {"on_each_member's_sign": {"agree": 2, "disagree": 0}, "on_each_pair's_order": {"agree": 1, "disagree": 0}, "mean_difference": -0.08, "mean_absolute_difference_as_percent_of_the_mean_size": 6.1, "mean_absolute_difference_in_changes_between_members_as_percent_of_their_mean_size": 24.0}, "optB88-vdW against rev-vdW-DF2": {"on_each_member's_sign": {"agree": 2, "disagree": 0}, "on_each_pair's_order": {"agree": 1, "disagree": 0}, "mean_difference": 0.045, "mean_absolute_difference_as_percent_of_the_mean_size": 3.4, "mean_absolute_difference_in_changes_between_members_as_percent_of_their_mean_size": 4.0}, "RPBE against rev-vdW-DF2": {"on_each_member's_sign": {"agree": 2, "disagree": 0}, "on_each_pair's_order": {"agree": 1, "disagree": 0}, "mean_difference": 0.175, "mean_absolute_difference_as_percent_of_the_mean_size": 13.4, "mean_absolute_difference_in_changes_between_members_as_percent_of_their_mean_size": 20.0}}}, {"quantity": "the barrier, as the rise from the reactants to the highest of them, the top and the products, in eV", "methods_and_checks": ["Plane-wave PAW DFT. rev-vdW-DF2 made the structures and vibrations, from starts that learned potentials proposed, and r²SCAN+rVV10, optB88-vdW and RPBE are single points on those structures. optB88-vdW is close kin to rev-vdW-DF2, so their agreement shows little, and RPBE has no dispersion, so it binds large fragments too weakly. A star marks what is adsorbed. Each fragment is alone in its cell on a clean face, where a film that grows is crowded and rough. Energies are electronic, with no zero-point energy unless they say so. Against 15 barriers of small molecules on Ru, Rh, Ir and NiAl, derived from measurements (three are those of functionals that match molecular beams, one of them RPBE), the mean absolute error was 0.41 eV (46% of the mean size) in rev-vdW-DF2, 0.50 (55%) in r²SCAN+rVV10, 0.35 (39%) in optB88-vdW and 0.16 (18%) in RPBE. On average rev-vdW-DF2 put the 7 from the gas 0.56 eV (77%) too low, the 5 splittings on the surface 0.29 eV (31%) too low and the 3 recombinations 0.28 eV (22%) too high. In rev-vdW-DF2, 29 differences between them of over 0.2 eV (0.87 on average) were 58% off, and 86% had the right sign. So rev-vdW-DF2 missed our pass mark (0.2 eV and 25%, with differences under 50% off and 85% right in sign). RPBE met it. Trends between faces are barely tested. No measured case had a halogen, a precursor or a large ligand, or was on Mo or a silicide. In all 26 whole reactions that were checked against tabulated enthalpies (of metal halides, carbonyls and RuO₄), all four methods put the way from the gaseous precursor to the film too far uphill, by a mean 1.6 to 1.9 eV a molecule (47% to 57% of the mean size). Their spread doesn't show this error, and how it's shared among the steps is unknown."]}]}